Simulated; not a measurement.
{"material": "amorphous SiO₂/largely crystalline HfO₂ with an oxide layer of 75% Y and 25% Tl", "family": "dipole layers between amorphous silica and largely crystalline hafnia", "design": {"dopant": "Tl", "codopant": "Y", "share": 75}, "added_cations_1e14_per_cm2": {"Tl": 1.81, "Y": 5.44}, "method": "Learned potentials made this structure. NEP89 quenched the two films, and PET-MAD relaxed them, and then, with every mass set to 25 u, melted the middle of the stack at 5000 K, held it at 3200 K for 4.5 ps, cooled it to 1400 K in 9 ps and then to 100 K, and relaxed it. r²SCAN at 500 eV (PAW, Γ point, dipole correction) then relaxed it for up to 12 steps, towards 0.12 eV/Å. Atoms tagged 0 stayed where the potentials put them, and those tagged 2 moved as one body. The undoped stacks' and crystalline oxides' values were calculated beforehand in the DFT code, with the same PAW files. A threshold shift is the vacuum step of a blank, which is the same stack with a layer of HfO₂, less this stack's.", "check_against_measurements": "This method missed its check: for six elements, differences between mean shifts were 0.32 V off, where 0.25 was allowed and predicting no change gives 0.44. That supports a large change's direction, and not its size. The other quantities are unchecked. No measured shift was compared for Tl. Measured with Y alone, in other stacks: −0.14 V for 0.1 nm of its oxide, and −0.22 V for 0.7 nm (Zheng et al., IEEE Transactions on Electron Devices, 2022).", "limits": "There is no silicon channel, gate metal or fixed charge, and the layer was put at the interface by hand. The potentials have no explicit long-range electrostatics. PET-MAD's energies favour large dipoles more than r²SCAN's do, so it probably exaggerates differences between layers. The slab's free faces can set its gap. The melt's height is fixed by an assumed volume for each oxide, which the added thickness mostly repeats.", "note": "This is one small glass. Its step scatters from glass to glass by 0.6 to 1.2 V, depending on the layer, so only the mean of many is a prediction. A state's shares are as the DFT code divides it among the atoms, and another division would give other shares.", "zero_of_the_shifts": "The blank only adds HfO₂ to HfO₂, which should shift nothing, yet its vacuum step lies 0.26 ± 0.05 V from that of the stack with no layer, for an unknown cause. So the zero of these shifts is unsure by about that much, and those from the blank were mostly more negative than the measured ones.", "threshold_shift_of_all_cells_V": {"mean": -0.614, "standard_error": 0.071, "cells": 126, "mean_from_the_stack_with_no_layer": -0.345}, "r2SCAN": {"vacuum_step_hafnia_less_silica_eV": -0.414, "slab_gap_eV": 4.308, "highest_filled_state_shares": {"O": 0.63, "Si": 0.03, "Hf": 0.01, "Y": 0.01, "Tl": 0.32}, "lowest_empty_state_shares": {"O": 0.62, "Si": 0.18, "Hf": 0.03, "Y": 0.06, "Tl": 0.12}, "threshold_shift_V": -0.383, "largest_force_left_eV_per_angstrom": 0.077, "dopants": {"Tl": {"effective_coordination_number": 2.57, "oxygen_bond_angstrom": 2.539, "share_of_its_oxygens_on_Si": 0.6, "share_of_its_oxygens_on_Hf": 0.4}, "Y": {"effective_coordination_number": 5.15, "oxygen_bond_angstrom": 2.255, "share_of_its_oxygens_on_Si": 0.5, "share_of_its_oxygens_on_Hf": 0.5}}, "Si_O_Si_bridges": 43, "oxygens_on_one_Si": 10, "O_O_bonds": 0}, "structure_from_the_learned_potentials": {"cell_angstrom": [10.5, 10.5, 29.0], "elements": "O Si O O Si O O O Si O O O Si Si O O Si O O Si Si Si O O O O O O O Si Si O O Si O Si Si O Si O O O O O O O Si O O Si O Si O Si O Si O O O Si O O O Si O O Si Si O O O O O O Hf O O Hf O Hf O Hf O O Hf O O O O O O Hf O O Hf Hf O O Hf O Hf O O O O O O Hf Hf Hf O Hf O Hf Hf O Hf O O O O Hf O O O Hf Hf O O Hf O O O Hf O O Hf O O O Hf O O O O Y Y O Y O O Y O O Tl Y Y O O O O Tl", "tags": "111010011110011110000000011011011100110100001000111110100110100100001011222122221211212122112121111122112111112221121122112212211222121112221221111111111111111111", "positions_angstrom": [[0.611, 8.958, 12.278], [9.692, 9.683, 11.995], [5.918, 6.057, 9.183], [5.727, 4.44, 7.296], [4.511, 8.077, 16.001], [9.86, 3.636, 5.896], [4.069, 10.345, 7.635], [7.463, 7.858, 10.267], [0.486, 1.942, 11.821], [6.811, 3.716, 9.566], [5.744, 7.26, 12.226], [3.89, 1.062, 5.292], [5.192, 7.603, 6.08], [6.207, 0.727, 12.1], [0.77, 5.364, 10.408], [3.161, 5.896, 9.236], [1.576, 6.322, 9.377], [2.062, 2.992, 5.645], [9.553, 6.292, 6.054], [6.739, 4.906, 8.453], [4.602, 10.347, 6.089], [10.162, 10.208, 6.522], [0.714, 2.523, 7.832], [4.682, 3.587, 5.208], [3.867, 2.398, 7.551], [8.629, 9.125, 13.032], [2.028, 1.601, 12.258], [0.279, 1.008, 5.725], [8.709, 2.007, 9.029], [8.501, 8.662, 9.348], [3.622, 2.554, 5.931], [1.674, 7.783, 10.167], [4.61, 1.198, 12.196], [6.035, 8.139, 10.93], [6.201, 0.14, 6.257], [4.479, 6.776, 8.924], [1.974, 8.364, 11.66], [0.55, 1.569, 10.251], [4.22, 1.172, 8.577], [3.308, 1.16, 9.891], [7.399, 4.626, 5.32], [4.439, 8.884, 5.382], [8.222, 4.952, 7.767], [5.248, 6.187, 5.286], [5.832, 1.377, 8.937], [1.017, 6.368, 7.762], [5.783, 4.693, 5.703], [9.318, 7.638, 8.39], [0.169, 5.952, 13.09], [10.267, 5.081, 11.754], [2.991, 9.704, 11.636], [3.209, 0.822, 11.468], [0.392, 6.851, 15.934], [8.778, 4.847, 6.22], [5.958, 9.694, 11.531], [7.301, 9.563, 6.76], [8.658, 9.953, 5.981], [0.063, 3.447, 12.117], [2.716, 7.466, 12.782], [10.303, 7.266, 7.146], [7.135, 1.604, 11.111], [10.142, 0.188, 8.076], [4.367, 7.405, 7.45], [7.16, 2.129, 9.57], [7.586, 9.566, 8.362], [0.325, 8.695, 6.492], [10.347, 1.604, 8.843], [0.586, 2.57, 6.217], [8.758, 5.333, 11.379], [6.732, 8.081, 6.357], [9.358, 9.558, 10.408], [4.73, 8.045, 9.932], [8.826, 9.324, 21.778], [5.327, 6.601, 21.977], [1.828, 8.076, 23.363], [8.581, 2.424, 18.655], [3.569, 1.68, 23.786], [0.074, 0.239, 22.256], [5.32, 4.072, 21.78], [0.074, 5.488, 22.263], [8.872, 5.293, 18.084], [5.329, 8.075, 23.367], [3.541, 5.221, 20.11], [0.12, 2.764, 20.12], [7.075, 0.237, 22.264], [3.687, 6.644, 15.874], [7.073, 1.677, 23.792], [8.992, 10.439, 18.178], [0.077, 9.371, 23.73], [1.825, 6.601, 21.975], [0.459, 1.043, 15.489], [8.936, 4.089, 19.701], [1.824, 1.352, 21.971], [0.091, 7.983, 19.775], [8.821, 2.824, 23.367], [1.844, 9.166, 19.64], [7.584, 6.452, 15.831], [3.488, 1.749, 16.465], [7.17, 1.035, 18.116], [1.726, 8.038, 17.899], [1.821, 2.823, 23.364], [7.08, 9.371, 23.74], [5.696, 2.405, 18.582], [8.882, 7.809, 17.906], [3.576, 6.931, 23.786], [7.098, 10.431, 20.068], [3.316, 9.125, 15.47], [5.232, 4.065, 19.633], [10.427, 1.348, 18.711], [1.731, 2.467, 15.977], [0.073, 1.676, 23.788], [3.575, 5.488, 22.261], [8.826, 6.602, 21.976], [3.822, 1.223, 18.373], [1.72, 3.993, 19.601], [8.824, 1.354, 21.974], [0.088, 6.655, 18.127], [1.748, 0.189, 18.136], [3.579, 9.373, 23.738], [0.078, 6.929, 23.791], [1.076, 2.827, 17.815], [8.778, 8.993, 19.601], [5.332, 9.322, 21.781], [5.325, 1.35, 21.978], [5.499, 5.325, 18.118], [8.828, 8.075, 23.364], [7.074, 5.487, 22.265], [0.066, 5.334, 20.083], [1.957, 3.962, 14.824], [3.574, 0.238, 22.26], [7.064, 4.119, 23.741], [1.831, 9.322, 21.777], [1.689, 5.321, 18.081], [5.321, 2.825, 23.366], [6.974, 7.861, 19.516], [0.125, 10.491, 20.182], [5.349, 9.06, 19.6], [8.815, 4.074, 21.783], [7.078, 6.927, 23.792], [1.821, 4.072, 21.781], [7.236, 6.529, 17.703], [0.066, 4.119, 23.737], [3.57, 4.122, 23.738], [3.387, 2.823, 19.472], [3.58, 0.042, 20.088], [3.532, 6.487, 18.192], [9.105, 7.323, 14.591], [6.778, 0.779, 13.566], [1.197, 9.403, 16.198], [5.361, 10.434, 18.086], [5.697, 8.341, 14.963], [1.901, 6.032, 14.556], [3.598, 8.041, 19.769], [7.444, 1.246, 16.214], [6.734, 4.81, 12.305], [4.55, 8.751, 13.296], [8.757, 0.41, 14.681], [9.678, 9.182, 15.447], [9.944, 0.806, 12.455], [5.158, 7.965, 17.525], [7.088, 4.838, 20.161], [5.658, 2.698, 15.132]]}, "structure_after_r2SCAN": {"cell_angstrom": [10.5, 10.5, 29.0], "elements": "O Si O O Si O O O Si O O O Si Si O O Si O O Si Si Si O O O O O O O Si Si O O Si O Si Si O Si O O O O O O O Si O O Si O Si O Si O Si O O O Si O O O Si O O Si Si O O O O O O Hf O O Hf O Hf O Hf O O Hf O O O O O O Hf O O Hf Hf O O Hf O Hf O O O O O O Hf Hf Hf O Hf O Hf Hf O Hf O O O O Hf O O O Hf Hf O O Hf O O O Hf O O Hf O O O Hf O O O O Y Y O Y O O Y O O Tl Y Y O O O O Tl", "tags": "111010011110011110000000011011011100110100001000111110100110100100001011222122221211212122112121111122112111112221121122112212211222121112221221111111111111111111", "positions_angstrom": [[0.675, 8.89, 12.229], [9.748, 9.589, 11.953], [5.917, 6.057, 9.172], [5.727, 4.44, 7.296], [4.747, 7.755, 15.883], [9.86, 3.636, 5.896], [4.069, 10.345, 7.635], [7.477, 7.815, 10.235], [0.52, 1.856, 11.8], [6.817, 3.719, 9.563], [5.744, 7.22, 12.164], [3.89, 1.062, 5.292], [5.192, 7.603, 6.08], [6.26, 0.674, 12.098], [0.754, 5.302, 10.339], [3.178, 5.859, 9.216], [1.59, 6.284, 9.359], [2.062, 2.992, 5.645], [9.553, 6.292, 6.054], [6.739, 4.906, 8.453], [4.602, 10.347, 6.089], [10.162, 10.208, 6.522], [0.714, 2.523, 7.832], [4.682, 3.587, 5.208], [3.867, 2.398, 7.551], [8.695, 8.978, 12.96], [2.06, 1.533, 12.254], [0.279, 1.008, 5.725], [8.717, 2.014, 9.036], [8.5, 8.653, 9.339], [3.622, 2.554, 5.931], [1.717, 7.732, 10.148], [4.653, 1.13, 12.218], [6.051, 8.117, 10.894], [6.201, 0.14, 6.257], [4.479, 6.776, 8.924], [2.052, 8.31, 11.638], [0.585, 1.503, 10.227], [4.22, 1.172, 8.577], [3.336, 1.161, 9.904], [7.399, 4.626, 5.32], [4.439, 8.884, 5.382], [8.222, 4.952, 7.767], [5.248, 6.187, 5.286], [5.837, 1.387, 8.922], [1.017, 6.368, 7.762], [5.783, 4.693, 5.703], [9.318, 7.638, 8.39], [0.343, 5.84, 13.021], [10.316, 4.997, 11.725], [3.047, 9.66, 11.599], [3.258, 0.773, 11.471], [0.592, 6.564, 15.804], [8.778, 4.847, 6.22], [6.016, 9.672, 11.463], [7.301, 9.563, 6.76], [8.658, 9.953, 5.981], [0.088, 3.362, 12.056], [2.811, 7.423, 12.745], [10.303, 7.266, 7.146], [7.135, 1.612, 11.114], [10.142, 0.188, 8.076], [4.367, 7.405, 7.45], [7.161, 2.131, 9.576], [7.586, 9.566, 8.362], [0.325, 8.695, 6.492], [10.347, 1.604, 8.843], [0.586, 2.57, 6.217], [8.78, 5.294, 11.509], [6.732, 8.081, 6.357], [9.39, 9.529, 10.373], [4.736, 8.052, 9.905], [9.071, 8.918, 21.607], [5.571, 6.196, 21.806], [2.072, 7.67, 23.192], [8.807, 2.047, 18.536], [3.813, 1.274, 23.616], [0.318, -0.167, 22.086], [5.564, 3.666, 21.61], [0.318, 5.082, 22.093], [9.119, 4.905, 17.901], [5.573, 7.669, 23.197], [3.777, 4.843, 19.935], [0.368, 2.385, 19.962], [7.319, -0.168, 22.093], [3.925, 6.333, 15.709], [7.317, 1.271, 23.621], [9.229, 10.072, 18.001], [0.321, 8.965, 23.559], [2.069, 6.195, 21.804], [0.63, 0.748, 15.408], [9.177, 3.719, 19.536], [2.068, 0.946, 21.8], [0.335, 7.604, 19.611], [9.065, 2.418, 23.197], [2.09, 8.796, 19.478], [7.78, 6.119, 15.687], [3.704, 1.442, 16.293], [7.39, 0.669, 18.02], [1.966, 7.684, 17.741], [2.066, 2.417, 23.193], [7.324, 8.965, 23.569], [5.919, 2.039, 18.43], [9.12, 7.437, 17.75], [3.821, 6.525, 23.616], [7.34, 10.042, 19.907], [3.533, 8.828, 15.398], [5.463, 3.698, 19.469], [10.66, 0.986, 18.556], [1.938, 2.164, 15.821], [0.318, 1.27, 23.617], [3.819, 5.082, 22.091], [9.07, 6.196, 21.805], [4.046, 0.856, 18.197], [1.96, 3.623, 19.43], [9.068, 0.948, 21.804], [0.328, 6.287, 17.968], [1.991, -0.16, 17.985], [3.823, 8.968, 23.568], [0.322, 6.523, 23.62], [1.305, 2.479, 17.663], [9.025, 8.619, 19.432], [5.576, 8.916, 21.611], [5.569, 0.944, 21.807], [5.729, 4.947, 17.946], [9.072, 7.669, 23.194], [7.318, 5.081, 22.094], [0.31, 4.953, 19.909], [2.078, 3.699, 14.696], [3.818, -0.168, 22.09], [7.309, 3.714, 23.571], [2.075, 8.917, 21.606], [1.93, 4.959, 17.9], [5.565, 2.42, 23.196], [7.21, 7.489, 19.348], [0.352, 10.106, 20.005], [5.577, 8.682, 19.432], [9.06, 3.668, 21.613], [7.323, 6.522, 23.622], [2.066, 3.666, 21.61], [7.484, 6.136, 17.572], [0.311, 3.714, 23.567], [3.814, 3.717, 23.568], [3.621, 2.453, 19.295], [3.823, -0.336, 19.91], [3.767, 6.12, 18.029], [9.273, 7.052, 14.45], [6.863, 0.64, 13.547], [1.369, 9.07, 16.084], [5.588, 10.071, 17.922], [5.904, 8.104, 14.84], [2.108, 5.777, 14.446], [3.833, 7.66, 19.616], [7.616, 0.967, 16.13], [6.66, 4.81, 12.313], [4.643, 8.732, 13.316], [8.912, 0.148, 14.639], [9.871, 8.889, 15.304], [9.992, 0.709, 12.424], [5.384, 7.613, 17.395], [7.331, 4.478, 19.975], [5.927, 2.571, 15.237]]}, "run_times": ["melt and quench of 2 cells with the learned potential PET-MAD, 64 runs (162 atoms): 1,993 to 5,493 s each on 4 vCPUs (AMD EPYC, Intel Xeon).", "r²SCAN relaxation, 126 runs (162 atoms): 98 to 1,571 s each on 16 vCPUs (AMD EPYC, Intel Xeon).", "HSE06 single point, 3 runs (162 atoms): 834 to 1,563 s each on 16 vCPUs (Intel Xeon)."]}